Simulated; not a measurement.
{"formula": "Ni7Pd", "space_group": "P-6m2", "property": "magnetic ground state among collinear orders", "method": {"name": "r²SCAN", "program": "dft", "known_error": "On metals of V to Ni other than oxides and halides in our tests, it told rightly whether a magnet has a net moment or is an antiferromagnet in 82 of 96, made strong magnets' net moments 14% too large on average, and gave moments to 13 of 22 that have no magnetic order. Its competing phases and elements may have used one too. Put on one zero, their energies agreed within 0.13 meV per atom in nine of ten, but about one magnetic run in fifty ended in another state."}, "notes": ["The moments are spins alone, and a site's is that within a sphere whose radius is about 0.4 of its atom's shortest bond.", "A label such as Ni1 counts that element's sites, in the structure's order.", "Moments that are too large can reverse the polarisation's sign, as they do in iron.", "In our tests r²SCAN made most magnetic metals' net moments too large, a few by over half. A weak moment can be several times too large, and even a large one may not be real."], "caution": "Some of these results are doubtful; see the notes after them.", "structure": {"cell": {"a": 4.989, "c": 4.154}, "sites": [["Ni", "1a", 0, 0, 0], ["Ni", "3j", 0.5042, 0.4958, 0], ["Ni", "3k", 0.833, 0.167, 0.5], ["Pd", "1d", "1/3", "2/3", 0.5]], "relaxed_in": "r²SCAN", "starting_structure": "a calculated one from the Alexandria database"}, "values": {"magnetic_order": "ferromagnetic", "kind_of_order_is_decided_in_this_method": true, "net_moment_μB_per_formula_unit": 5.41, "magnetisation_T": 0.7, "site_moments_μB": {"Ni1": 0.82, "Ni2": 0.81, "Ni3": 0.8, "Pd": 0.27}, "spin_polarisation_at_fermi_level_percent": -80, "list_of_orders": [{"order": "parallel spins", "energy_meV_per_magnetic_atom": 0}, {"order": "no moments", "energy_meV_per_magnetic_atom": 126}]}, "ground_state": {"method": "r²SCAN", "program": "dft", "energy_above_hull_meV_per_atom": 84}, "notes_on_the_results": {"notes": ["By their coarse meshes of k-points, the list's energies can be several meV off.", "The polarisation is averaged over about 0.1 eV, and is negative since it favours the minority spin.", "Another structure of this formula, one from Alexandria in space group Fm-3m, lies 43 meV per atom below the crystal.", "This is the lowest state found from ten collinear starts. The list's distances and energies, per Ni, are from rougher runs with fewer k-points, on the structure relaxed from parallel spins. With the two compared states relaxed and with the full k-points, the best other state lies 124 meV per Ni higher."]}}